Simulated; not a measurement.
{"material": "amorphous SiO₂/largely crystalline HfO₂ with an oxide layer of 75% Ag and 25% Mo", "family": "dipole layers between amorphous silica and largely crystalline hafnia", "design": {"dopant": "Mo", "codopant": "Ag", "share": 75}, "added_cations_1e14_per_cm2": {"Ag": 5.44, "Mo": 1.81}, "method": "Learned potentials made this structure. NEP89 quenched the two films, and PET-MAD relaxed them, and then, with every mass set to 25 u, melted the middle of the stack at 5000 K, held it at 3200 K for 4.5 ps, cooled it to 1400 K in 9 ps and then to 100 K, and relaxed it. r²SCAN at 500 eV (PAW, Γ point, dipole correction) then relaxed it for up to 12 steps, towards 0.12 eV/Å. Atoms tagged 0 stayed where the potentials put them, and those tagged 2 moved as one body. The undoped stacks' and crystalline oxides' values were calculated beforehand in the DFT code, with the same PAW files. A threshold shift is the vacuum step of a blank, which is the same stack with a layer of HfO₂, less this stack's.", "check_against_measurements": "This method missed its check: for six elements, differences between mean shifts were 0.32 V off, where 0.25 was allowed and predicting no change gives 0.44. That supports a large change's direction, and not its size. The other quantities are unchecked. No measured shift was compared for Ag. No measured shift was compared for Mo.", "limits": "There is no silicon channel, gate metal or fixed charge, and the layer was put at the interface by hand. The potentials have no explicit long-range electrostatics. PET-MAD's energies favour large dipoles more than r²SCAN's do, so it probably exaggerates differences between layers. The slab's free faces can set its gap. The melt's height is fixed by an assumed volume for each oxide, which the added thickness mostly repeats.", "note": "This is one small glass. Its step scatters from glass to glass by 0.6 to 1.2 V, depending on the layer, so only the mean of many is a prediction. A state's shares are as the DFT code divides it among the atoms, and another division would give other shares.", "zero_of_the_shifts": "The blank only adds HfO₂ to HfO₂, which should shift nothing, yet its vacuum step lies 0.26 ± 0.05 V from that of the stack with no layer, for an unknown cause. So the zero of these shifts is unsure by about that much, and those from the blank were mostly more negative than the measured ones.", "threshold_shift_of_all_cells_V": {"mean": -0.892, "standard_error": 0.084, "cells": 124, "mean_from_the_stack_with_no_layer": -0.617}, "r2SCAN": {"vacuum_step_hafnia_less_silica_eV": -1.349, "slab_gap_eV": 0.813, "highest_filled_state_shares": {"O": 0.38, "Si": 0.03, "Hf": 0.0, "Ag": 0.58, "Mo": 0.02}, "lowest_empty_state_shares": {"O": 0.36, "Si": 0.0, "Hf": 0.04, "Ag": 0.0, "Mo": 0.6}, "threshold_shift_V": -0.243, "largest_force_left_eV_per_angstrom": 0.063, "dopants": {"Ag": {"effective_coordination_number": 2.42, "oxygen_bond_angstrom": 2.182, "share_of_its_oxygens_on_Si": 0.42, "share_of_its_oxygens_on_Hf": 0.5}, "Mo": {"effective_coordination_number": 4.22, "oxygen_bond_angstrom": 1.819, "share_of_its_oxygens_on_Si": 0.0, "share_of_its_oxygens_on_Hf": 0.67}}, "Si_O_Si_bridges": 46, "oxygens_on_one_Si": 4, "O_O_bonds": 0}, "structure_from_the_learned_potentials": {"cell_angstrom": [10.5, 10.5, 29.0], "elements": "O O O Si O O Si O O Si Si Si O O Si Si O Si O Si O Si Si Si O O Si O Si O O O Si Si O O Si O O Si O O Si O O O O O O O O O O Si O Si Si O O Si O O O O O O O O Si O O O O O O O Hf Hf Hf Hf Hf Hf O Hf O Hf O O O O Hf O Hf O O O Hf O O Hf O O O O O O Hf Hf O O O O Hf Hf O O O O O O O O O O Hf O O O O O Hf Hf Hf Hf O Hf O Hf O O O O O Hf Ag O O Ag O Ag O O O Mo O Mo O O Ag Ag Ag", "tags": "10010000100000111011110111110010001010000100001011110011000110000111010121122221211111121222112222112211111121212121211121222121221122221212122111111111111111111", "positions_angstrom": [[0.889, 1.932, 11.498], [1.394, 6.51, 7.4], [8.62, 4.161, 5.142], [0.71, 6.332, 10.823], [8.257, 10.079, 8.682], [5.277, 7.773, 5.614], [3.845, 8.242, 6.182], [9.301, 0.424, 6.581], [4.353, 7.928, 10.359], [4.896, 7.31, 8.893], [1.675, 0.043, 8.768], [8.517, 4.153, 8.27], [9.757, 8.275, 7.314], [2.667, 0.768, 7.731], [8.397, 9.953, 10.299], [7.151, 2.244, 10.996], [5.857, 1.946, 11.953], [6.628, 7.547, 6.468], [4.626, 5.779, 9.518], [1.782, 0.67, 11.667], [4.116, 2.142, 9.979], [7.814, 7.836, 12.306], [4.367, 3.67, 6.185], [3.802, 6.401, 10.796], [9.921, 9.548, 10.71], [10.27, 5.071, 11.296], [8.635, 4.944, 11.144], [0.74, 7.478, 11.949], [2.022, 5.938, 6.017], [6.277, 7.185, 8.035], [7.481, 8.758, 10.979], [3.202, 4.806, 6.051], [3.911, 0.792, 6.72], [8.727, 9.536, 7.232], [6.557, 2.582, 9.508], [3.847, 7.892, 7.786], [0.004, 8.906, 12.103], [3.892, 2.138, 5.762], [4.679, 3.568, 7.774], [0.535, 7.675, 8.12], [0.061, 2.708, 6.311], [8.014, 3.504, 11.62], [7.195, 4.681, 5.813], [7.486, 8.92, 6.4], [1.434, 8.998, 8.364], [0.747, 5.16, 5.3], [6.673, 7.782, 13.421], [3.81, 9.864, 5.94], [0.05, 6.978, 9.5], [8.02, 0.888, 10.944], [6.468, 6.358, 16.29], [3.351, 0.935, 12.295], [7.202, 4.192, 7.351], [10.064, 4.243, 5.962], [8.037, 6.258, 11.88], [3.682, 4.746, 13.274], [5.148, 2.332, 8.703], [7.341, 6.294, 5.752], [0.371, 0.977, 8.567], [4.277, 2.114, 11.6], [2.209, 10.486, 10.258], [2.702, 7.331, 5.428], [9.688, 4.899, 7.413], [8.979, 2.593, 8.387], [5.714, 4.137, 5.335], [2.258, 5.937, 10.602], [3.77, 3.506, 12.249], [8.263, 5.007, 9.588], [9.943, 1.676, 7.435], [4.159, 6.065, 12.354], [5.21, 1.019, 7.716], [1.161, 9.929, 12.577], [9.975, 0.939, 23.858], [9.157, 8.536, 12.97], [4.148, 2.206, 17.881], [1.226, 3.332, 21.842], [2.979, 4.75, 22.323], [1.226, 2.087, 23.429], [8.232, 7.332, 23.433], [1.255, 3.13, 19.719], [6.478, 4.751, 22.322], [8.188, 3.217, 19.707], [9.925, 9.756, 20.168], [8.243, 8.386, 19.727], [1.269, 7.041, 18.1], [2.953, 0.639, 18.444], [1.234, 4.548, 18.119], [8.237, 8.581, 21.85], [4.894, 10.102, 18.387], [1.228, 5.86, 22.042], [9.979, 9.996, 22.336], [1.23, 8.582, 21.849], [1.248, 8.43, 19.738], [8.528, 7.168, 17.988], [9.982, 8.628, 23.812], [2.977, 8.63, 23.806], [8.227, 2.085, 23.428], [2.976, 3.382, 23.798], [2.961, 4.538, 20.14], [6.494, 5.891, 18.221], [9.976, 3.381, 23.803], [4.727, 0.612, 22.039], [10.029, 7.222, 20.032], [9.998, 4.539, 20.157], [6.561, 9.7, 20.205], [4.568, 7.223, 18.149], [4.774, 8.504, 19.718], [3.036, 5.94, 18.628], [4.729, 5.864, 22.034], [4.007, 7.844, 14.916], [6.475, 3.381, 23.793], [1.207, 1.79, 18.2], [2.976, 9.998, 22.332], [5.523, 6.732, 14.653], [2.982, 6.187, 23.851], [6.468, 4.411, 20.139], [8.23, 0.608, 22.043], [10.0, 2.069, 20.041], [8.093, 9.794, 18.178], [2.962, 1.984, 20.06], [2.977, 0.942, 23.854], [0.668, 8.988, 15.131], [1.225, 0.61, 22.044], [4.725, 3.338, 21.839], [6.477, 9.999, 22.331], [6.283, 1.896, 19.597], [6.479, 6.188, 23.85], [1.165, 9.78, 18.261], [8.233, 3.332, 21.841], [8.23, 5.861, 22.039], [10.017, 0.637, 18.596], [4.644, 3.194, 19.625], [4.726, 2.088, 23.423], [4.73, 7.334, 23.429], [9.978, 6.186, 23.855], [9.979, 4.747, 22.327], [6.356, 0.92, 16.708], [1.229, 7.333, 23.434], [4.853, 4.78, 14.411], [6.48, 8.63, 23.803], [2.994, 9.757, 20.116], [4.728, 8.586, 21.847], [6.475, 0.941, 23.852], [10.011, 5.834, 18.593], [3.646, 9.6, 13.712], [4.75, 4.73, 18.217], [1.08, 1.318, 14.417], [4.508, 3.318, 16.077], [9.991, 0.617, 16.521], [9.443, 8.201, 16.276], [8.269, 1.745, 18.307], [2.693, 0.25, 16.368], [2.244, 4.867, 13.986], [1.013, 0.166, 15.681], [6.547, 7.22, 19.748], [6.653, 0.518, 18.308], [8.26, 4.649, 18.239], [2.958, 7.256, 20.091], [2.289, 7.503, 16.147], [1.793, 4.491, 16.034], [0.947, 3.362, 13.036]]}, "structure_after_r2SCAN": {"cell_angstrom": [10.5, 10.5, 29.0], "elements": "O O O Si O O Si O O Si Si Si O O Si Si O Si O Si O Si Si Si O O Si O Si O O O Si Si O O Si O O Si O O Si O O O O O O O O O O Si O Si Si O O Si O O O O O O O O Si O O O O O O O Hf Hf Hf Hf Hf Hf O Hf O Hf O O O O Hf O Hf O O O Hf O O Hf O O O O O O Hf Hf O O O O Hf Hf O O O O O O O O O O Hf O O O O O Hf Hf Hf Hf O Hf O Hf O O O O O Hf Ag O O Ag O Ag O O O Mo O Mo O O Ag Ag Ag", "tags": "10010000100000111011110111110010001010000100001011110011000110000111010121122221211111121222112222112211111121212121211121222121221122221212122111111111111111111", "positions_angstrom": [[0.985, 2.106, 11.428], [1.394, 6.51, 7.4], [8.62, 4.161, 5.142], [0.728, 6.403, 10.828], [8.257, 10.079, 8.682], [5.277, 7.773, 5.614], [3.845, 8.242, 6.182], [9.301, 0.424, 6.581], [4.35, 7.968, 10.328], [4.896, 7.31, 8.893], [1.675, 0.043, 8.768], [8.517, 4.153, 8.27], [9.757, 8.275, 7.314], [2.667, 0.768, 7.731], [8.43, 10.003, 10.287], [7.181, 2.275, 10.98], [5.901, 1.935, 11.937], [6.628, 7.547, 6.468], [4.625, 5.792, 9.525], [1.791, 0.799, 11.644], [4.129, 2.22, 9.998], [7.868, 7.91, 12.289], [4.367, 3.67, 6.185], [3.793, 6.451, 10.782], [9.96, 9.599, 10.662], [10.266, 5.173, 11.336], [8.635, 5.005, 11.143], [0.841, 7.604, 11.901], [2.022, 5.938, 6.017], [6.277, 7.185, 8.035], [7.516, 8.816, 10.968], [3.202, 4.806, 6.051], [3.911, 0.792, 6.72], [8.727, 9.536, 7.232], [6.57, 2.584, 9.491], [3.847, 7.892, 7.786], [0.055, 9.009, 12.063], [3.892, 2.138, 5.762], [4.679, 3.568, 7.774], [0.535, 7.675, 8.12], [0.061, 2.708, 6.311], [8.011, 3.561, 11.606], [7.195, 4.681, 5.813], [7.486, 8.92, 6.4], [1.434, 8.998, 8.364], [0.747, 5.16, 5.3], [6.742, 7.943, 13.415], [3.81, 9.864, 5.94], [0.038, 6.999, 9.501], [8.088, 0.944, 10.93], [6.61, 6.973, 16.406], [3.366, 1.037, 12.27], [7.202, 4.192, 7.351], [10.064, 4.243, 5.962], [8.029, 6.326, 11.869], [3.86, 4.894, 13.32], [5.148, 2.332, 8.703], [7.341, 6.294, 5.752], [0.371, 0.977, 8.567], [4.33, 2.205, 11.617], [2.191, 10.513, 10.271], [2.702, 7.331, 5.428], [9.688, 4.899, 7.413], [8.979, 2.593, 8.387], [5.714, 4.137, 5.335], [2.257, 5.964, 10.584], [3.969, 3.604, 12.348], [8.288, 5.033, 9.579], [9.943, 1.676, 7.435], [4.172, 6.18, 12.325], [5.21, 1.019, 7.716], [1.116, 10.102, 12.595], [10.193, 2.049, 23.958], [9.232, 8.585, 12.936], [4.442, 3.164, 18.064], [1.444, 4.443, 21.942], [3.196, 5.86, 22.423], [1.444, 3.197, 23.53], [8.449, 8.442, 23.533], [1.471, 4.201, 19.834], [6.696, 5.861, 22.422], [8.412, 4.25, 19.803], [10.136, 10.857, 20.251], [8.441, 9.468, 19.836], [1.468, 8.079, 18.224], [3.165, 1.677, 18.576], [1.445, 5.586, 18.224], [8.455, 9.691, 21.95], [5.121, 11.116, 18.5], [1.445, 6.97, 22.142], [10.196, 11.106, 22.436], [1.447, 9.692, 21.95], [1.45, 9.493, 19.832], [8.613, 8.165, 18.14], [10.199, 9.738, 23.912], [3.195, 9.74, 23.906], [8.445, 3.195, 23.528], [3.193, 4.492, 23.898], [3.163, 5.62, 20.26], [6.681, 6.896, 18.41], [10.194, 4.491, 23.903], [4.944, 1.722, 22.139], [10.219, 8.314, 20.106], [10.235, 5.631, 20.275], [6.792, 10.815, 20.298], [4.847, 8.229, 18.275], [4.998, 9.542, 19.827], [3.26, 6.981, 18.736], [4.947, 6.974, 22.135], [4.076, 8.125, 14.891], [6.692, 4.491, 23.894], [1.448, 2.846, 18.323], [3.193, 11.108, 22.432], [5.645, 7.038, 14.759], [3.2, 7.297, 23.951], [6.684, 5.514, 20.218], [8.447, 1.718, 22.144], [10.217, 3.147, 20.12], [8.293, 10.844, 18.251], [3.175, 3.062, 20.184], [3.194, 2.052, 23.954], [0.924, 9.703, 15.46], [1.443, 1.72, 22.145], [4.942, 4.448, 21.939], [6.694, 11.109, 22.431], [6.543, 2.978, 19.714], [6.696, 7.298, 23.95], [1.369, 10.814, 18.339], [8.451, 4.442, 21.942], [8.447, 6.971, 22.139], [10.24, 1.714, 18.654], [4.862, 4.245, 19.754], [4.943, 3.198, 23.524], [4.948, 8.444, 23.529], [10.196, 7.296, 23.955], [10.196, 5.858, 22.427], [6.565, 1.948, 16.817], [1.447, 8.443, 23.534], [5.11, 5.088, 14.374], [6.698, 9.74, 23.903], [3.192, 10.84, 20.223], [4.946, 9.696, 21.947], [6.692, 2.051, 23.952], [10.207, 6.879, 18.703], [3.743, 9.816, 13.637], [4.914, 5.733, 18.345], [1.392, 1.724, 14.302], [4.823, 3.908, 16.153], [10.318, 1.652, 16.559], [9.614, 9.069, 16.454], [8.493, 2.783, 18.39], [2.938, 1.251, 16.497], [2.472, 4.958, 14.114], [1.289, 0.94, 15.808], [6.749, 8.307, 19.923], [6.855, 1.564, 18.43], [8.503, 5.656, 18.359], [3.184, 8.35, 20.166], [2.458, 8.14, 16.226], [2.068, 5.171, 16.182], [1.084, 3.663, 12.901]]}, "run_times": ["melt and quench of 2 cells with the learned potential PET-MAD, 64 runs (161 atoms): 1,907 to 6,423 s each on 4 vCPUs (AMD EPYC, Intel Xeon).", "r²SCAN relaxation, 124 runs (161 atoms): 119 to 1,151 s each on 16 vCPUs (AMD EPYC, Intel Xeon).", "HSE06 single point, 4 runs (161 atoms): 482 to 932 s each on 16 vCPUs (AMD EPYC, Intel Xeon)."]}